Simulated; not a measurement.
{"formula": "Ba3Pd2Ga4", "space_group": "P-6m2", "property": "plasma frequency and Fermi velocity", "method": {"name": "r²SCAN", "program": "The DFT code and BoltzTraP2 26.3.1", "known_error": "In our tests on 28 metals, its plasma frequencies missed the measured ones by 13% in the median and were mostly too high, most of all in the magnets Fe and FeSn, at 1.7 and 2.6 times the measured."}, "notes": ["BoltzTraP2 interpolated the bands from 644 irreducible k-points. The sums over the Fermi surface are at 300 K, without spin–orbit coupling. The plasma frequency is Drude's, unscreened. All electrons are taken to have one mean free path λ, which isn't calculated. Correlations that make electrons heavier are left out."], "values": {"plasma_frequency_eV": 3.28, "rms_fermi_velocity_1e5_m_per_s": 4.47, "resistivity_times_mean_free_path_1e-16_ohm_m2": 24.2, "lowest_plasma_frequency_eV": 1.25, "highest_plasma_frequency_eV": 3.92, "resistivity_times_mean_free_path_along_best_axis_1e-16_ohm_m2": 17.6, "resistivity_times_mean_free_path_along_worst_axis_1e-16_ohm_m2": 96.0}, "structure": {"cell": {"a": 4.4, "c": 30.024}, "sites": [["Ba", "2g", 0, 0, 0.0749], ["Ba", "2g", 0, 0, 0.2489], ["Ba", "2g", 0, 0, 0.4136], ["Pd", "1c", "1/3", "2/3", 0], ["Pd", "1e", "2/3", "1/3", 0], ["Pd", "2h", "1/3", "2/3", 0.3306], ["Ga", "1d", "1/3", "2/3", 0.5], ["Ga", "1f", "2/3", "1/3", 0.5], ["Ga", "2h", "1/3", "2/3", 0.1618], ["Ga", "2i", "2/3", "1/3", 0.162], ["Ga", "2i", "2/3", "1/3", 0.3309]], "relaxed_in": "r²SCAN", "starting_structure": "a calculated one from the Alexandria database"}, "ground_state": {"method": "r²SCAN", "program": "dft", "energy_above_hull_meV_per_atom": 81, "magnetic_order": "none"}, "notes_on_the_results": {"notes": ["The plasma frequency is 3.92 eV in the ab plane and 1.25 along c, with a root mean square of 3.28. On their own k-mesh, these sums have 0.58 states per eV and atom at the Fermi level.", "The resistivity times λ is 17.6 × 10⁻¹⁶ Ω m² in the ab plane and 96.0 along c, with a harmonic mean of 24.2."]}, "run_times": {"this_property": ["r²SCAN single point with band energies, 7 runs (18 atoms, 162 k-points): from 20 s (bands at 54 k-points) to 4.9 min (bands at 320 k-points) on 16 vCPUs, summing to 18 min.", "BoltzTraP2, band interpolation and Boltzmann transport, 4 runs (18 atoms, 13 bands): from 4 s (32 irreducible k-points) to 8 s (644 irreducible k-points) on 4 vCPUs (AMD EPYC), summing to 22 s.", "Together these used 4.8 vCPU-hours."]}}